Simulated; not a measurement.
{"formula": "RbTi2(PO4)3", "space_group": "R-3c", "property": "the elastic constants, and the bulk, shear and Young's moduli", "method": {"name": "small strains, starting from the crystal as relaxed in MS2", "program": "VASP 6.6.1", "run_in": "MS2", "as_run": ["VASP strained the relaxed crystal, in MS2."], "in_general": "The cell is strained slightly along each independent direction, its atoms are relaxed, and the elastic constants are read from the stresses, in the ground state's own method and magnetic order. The moduli are Hill's means for a dense polycrystal at 0 K. They say how a perfect crystal gives at first, and nothing of when it yields or breaks. Our DFT code, VASP or ABINIT gives the forces and stresses, and our own scripts fit the constants to them. Outside our DFT code they also relax the atoms, and they correct VASP's stress for its cutoff."}, "notes": ["VASP strained the relaxed crystal, in MS2."], "values": {"bulk_modulus_in_GPa": 126, "shear_modulus_in_GPa": 62, "Young's_modulus_in_GPa": 161}, "structure": {"cell": {"a": 8.341, "c": 23.603}, "sites": [["Rb", "6b", 0, 0, 0], ["Ti", "12c", 0, 0, 0.151], ["P", "18e", 0.2795, 0, 0.25], ["O", "36f", 0.0312, 0.2008, 0.8983], ["O", "36f", 0.065, 0.2122, 0.1993]], "relaxed_in": "MS2", "starting_structure": "a measured one from the Crystallography Open Database"}, "notes_on_the_results": {"notes": ["Elastic constants in GPa (atoms relaxed under strains of about 1%, x along a and y in the plane of a and b): C₁₁ = 178, C₁₂ = 70.0, C₁₃ = 108, C₃₃ = 236, C₄₄ = 85.1, C₁₄ = −11.5.", "A polycrystal, by Hill's mean: bulk modulus 126 GPa, shear modulus 62.4 GPa, Young's modulus 161 GPa, Poisson's ratio 0.29."]}, "run_times": {"this_calculation": ["The learned potential PET-OMat, finite-difference Hessian to precondition DFT's relaxation, 5 runs (36 atoms): 14 to 17 s each on 4 vCPUs (AMD EPYC), summing to 82 s.", "VASP, MS2 relaxation in a fixed cell for the elastic constants, 5 runs (36 atoms, 50 k-points): from 11 min (2 steps) to 71 min (8 steps) on 16 vCPUs, summing to 3.8 h.", "Together these used 60 vCPU-hours."]}}